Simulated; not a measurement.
{"formula": "BaLuF5", "space_group": "C2/c", "property": "refractive index and optical absorption", "method": {"name": "r²SCAN by independent particles, moved to HSE06's gap, without excitons, local fields, phonons or spin–orbit coupling", "program": "dft", "known_error": "In our tests on 54 crystals with direct gaps over 1.2 eV, it missed the refractive index measured below the gap by 3% on average, while Abbe numbers were about a quarter too high, and absorption near the edge was often only half the measured."}, "notes": ["r²SCAN puts lutetium's filled 4f level too high, so it may form the valence top here or mix into it, where a real crystal's doesn't.", "The onsets rest on HSE06's gap, which is too narrow in such halides, and leave out excitons, which lower a real edge and so take back part of that error. In our tests on five, that gap lay from 1.5 eV under the measured edge of absorption to 0.3 above it.", "The remaining notes are on the crystal's structure and ground state.", "r²SCAN puts Lu's filled 4f levels above fluorine's 2p band, so a fluoride's gap can be too narrow in r²SCAN. In our tests two Lu fluorides' gaps lay 1.2 to 1.3 eV under those with Y in place of Lu, against 0.2 to 0.3 in HSE06.", "The gap of a halide in r²SCAN is typically 25 to 35% too narrow, by our tests."], "structure": {"cell": {"a": 4.401, "b": 15.986, "c": 5.796, "beta": 92.53}, "sites": [["Ba", "4e", 0, 0.1713, 0.25], ["Lu", "4e", 0, 0.4267, 0.25], ["F", "4e", 0, 0.8832, 0.25], ["F", "8f", 0.0114, 0.3179, 0.013], ["F", "8f", 0.2268, 0.4673, 0.5906]], "relaxed_in": "r²SCAN", "starting_structure": "a guess, made by putting other elements into another crystal's structure, and relaxing or resizing it with learned potentials"}, "values": {"refractive_index_at_long_wavelengths": 1.55, "electronic_permittivity": 2.41, "refractive_index_at_589_nm": 1.56, "refractive_index_at_589_nm_by_polarisation": {"at 36° from a": 1.55, "at 39° from c": 1.56, "along b": 1.57}, "birefringence_at_long_wavelengths": 0.015, "birefringence_at_589_nm": 0.015, "abbe_number": 100, "onset_of_direct_absorption_at_1_per_μm_eV": 9.77, "onset_above_band_gap_eV": 0.28, "onset_of_direct_absorption_at_10_per_μm_eV": 10.11, "direct_absorption_at_589_nm_per_μm": 0, "efficiency_of_an_ideal_solar_cell_0.5_μm_thick_by_direct_absorption_percent": 0.0}, "ground_state": {"method": "r²SCAN", "program": "dft", "energy_above_hull_meV_per_atom": 0, "magnetic_order": "none"}, "notes_on_the_results": {"notes": ["Every transition is moved up by 1.79 eV, which makes the least direct gap 9.50 eV, as in HSE06. That is also its band gap.", "The transition across r²SCAN's least direct gap, at Γ, is weak: its Kane energy 2|p|²/m is 0.17 eV, as a mean over polarisations. The first transition at that point whose mean Kane energy is 1 eV or more lies 0.25 eV higher.", "Some polarisation reaches 1 per μm at 9.74 eV, and at 10.06 eV all of them do, a spread of 0.32 eV. The first polarisation lies along b and the last at 40° from c, 90° apart.", "Up to 16 eV, the mean ε₂, smoothed by 0.1 eV, has a peak of 4.5 at 13.3 eV."]}, "run_times": {"this_property": ["HSE06 single point with band energies (14 atoms, 36 k-points, bands at 6 k-points): 26 s on 16 vCPUs (Intel Xeon).", "r²SCAN single point with independent-particle optics (14 atoms, 80 k-points, 40-point k-mesh for the optics, 143 bands, k·p interpolation between the k-points): 4.2 min on 4 vCPUs (Intel Xeon).", "r²SCAN single point with independent-particle optics (14 atoms, 80 k-points, 1 k-point for the optics, 55 empty bands): 42 s on 4 vCPUs (Intel Xeon).", "Together these used 27 vCPU-minutes."]}}